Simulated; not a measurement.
{"conductor": "RuAl (CsCl type)", "boundary": "Σ77 (8-23)[11-2] symmetric tilt boundary", "disorientation_deg": 48.5, "series": ["The resistance of grain boundaries in RuAl (CsCl type): symmetric tilt about [11-2]", "The resistance of the Σ77 (8-23)[11-2] symmetric tilt boundary in cubic conductors"], "method": "Landauer transmission at zero bias between two semi-infinite perfect crystals, from plane-wave PAW DFT in our DFT code, in r²SCAN, PBEsol and LAK (the meta-GGA of Lebeda, Aschebrock and Kümmel), all on one structure. The junction's potential comes from a slab of 283 atoms, with about 15 Å or more of each crystal, k-points that span 57 Å or more, Fermi–Dirac occupations at 300 K and no search for lower electronic states. Each crystal's potential comes from a bulk run of its own. The plane waves fade out smoothly around 450 eV in r²SCAN, 360 eV in PBEsol and 570 eV in LAK. The conductance per area, G, is averaged over the electrons' energies at 300 K, with the atoms at rest, and is summed over 272 inequivalent k-points in r²SCAN, which the program refined. With G₁ and G₂ the perfect crystals' ballistic conductances, the specific resistance is 1/G − (1/G₁ + 1/G₂)/2, a formula that takes the arriving electrons' directions to be randomised. 1 fΩ m² is 10⁻¹⁵ Ω m². In r²SCAN, PBEsol and LAK we left out the program's second self-consistent run, at 300 K and on refined k-points.", "structure_found_by": "The clean boundary is flat, ordered and at 0 K. 440 trials on interatomic potentials, ranked by the learned potential PET-MAD, proposed its forms, at the crystal's own composition. r²SCAN relaxed the best in a periodic bicrystal, whose boundaries are about 12 Å apart, and this is the lowest that ended soundly, or the simplest that ties with it. It was then set between two perfect crystals at r²SCAN's lattice, which were held at the offset of that bicrystal's grains, and r²SCAN relaxed the 19 Å between them again, in a slab with about 7 Å or more of each.", "tests": "On 15 ordered grain boundaries in 11 conductors, 25 Å of each crystal in the slab changed the resistance by at most 0.5%. Relaxing a region about 10 Å thicker around each of those boundaries changed its resistance by at most 2%. As a second code, SIESTA with TBtrans repeated 200 of our smaller ordered boundaries in PBEsol, on the same structures and by the same formula. Of those, 95 had a guest, and 183 were drawn at random. It gave no result on 2 more. Our DFT code's whole resistance differed from SIESTA's by a median 1.3%, and by at most 20%.", "lab_check": "We found no usable measurement of the resistance of a boundary or fault in such a compound. On elemental metals' clean boundaries this method missed its lab check, as in earlier studies, since real polycrystals resisted up to several times as much.", "results": {"r²SCAN": {"specific_resistance_fOhm_m2": 0.853, "conductance_per_fOhm_m2": 0.6235, "perfect_crystal's_ballistic_conductance_per_fOhm_m2": 1.33, "percent_of_channels_reflected": 53.2, "program's_estimate_of_the_k_sum's_error_in_the_conductance_percent": 0.7}, "PBEsol": {"specific_resistance_fOhm_m2": 0.805, "conductance_per_fOhm_m2": 0.6433, "perfect_crystal's_ballistic_conductance_per_fOhm_m2": 1.34, "percent_of_channels_reflected": 51.8, "program's_estimate_of_the_k_sum's_error_in_the_conductance_percent": 0.7}, "LAK": {"specific_resistance_fOhm_m2": 0.917, "conductance_per_fOhm_m2": 0.5981, "perfect_crystal's_ballistic_conductance_per_fOhm_m2": 1.32, "percent_of_channels_reflected": 54.8, "program's_estimate_of_the_k_sum's_error_in_the_conductance_percent": 0.8}}, "range_across_methods_as_percent_of_their_mean": 13.0, "resistivity_that_one_such_boundary_across_a_line_every_10_nm_would_add_uOhm_cm": {"r²SCAN": 8.53, "PBEsol": 8.05, "LAK": 9.17}, "copper_calculated_likewise": {"boundary": "Σ5 (210)[001] symmetric tilt boundary", "specific_resistance_fOhm_m2": {"r²SCAN": 0.142, "PBEsol": 0.14, "LAK": 0.146}, "this_boundary's_over_that": {"r²SCAN": 6.0, "PBEsol": 5.8, "LAK": 6.3}}, "the_boundary": {"about": "In r²SCAN, for the clean boundary in the periodic bicrystal. A bond joins unlike atoms within 3.23 Å. An atom is disturbed if its neighbours lie, as a root mean square, over a tenth of the shortest bond from their places in either grain.", "lattice_constants_A": [2.983, 2.983, 2.983], "energy_J_m2": 1.832, "excess_volume_A3_per_A2": 0.31, "repeat's_area_A2": 78.1, "the_boundary's_plane_is": "a mirror", "disturbed_atoms_per_nm2": 32.0, "net_bonds_missing_per_nm2": 10.2, "shortest_distances_A": {"bicrystal": {"Al–Al": 2.52, "Al–Ru": 2.38, "Ru–Ru": 2.29}, "bulk": {"Al–Al": 2.98, "Al–Ru": 2.58, "Ru–Ru": 2.98}}}, "its_electrons": {"method": "r²SCAN", "percent_reflected_at_0.15_eV_below_the_Fermi_level_at_it_and_0.15_eV_above": [52, 53, 56]}, "structure": {"repeat_in_the_plane_A": [[7.3069, 0.0, 0.0], [-1.2178, 10.6863, 0.0]], "lower_crystal": {"fills_the_heights_below_A": 2.962, "vectors_A": [[7.3069, 0.0, 0.0], [-1.2178, 10.6863, 0.0], [-1.2178, 4.0247, 0.3399]], "atoms_A": [["Ru", 3.045, 3.261, 4.576], ["Al", 3.045, 5.343, 6.106]]}, "atoms_between_A": [["Al", 3.045, 1.183, 3.043], ["Ru", 5.476, 8.537, 3.207], ["Al", 1.833, 5.206, 3.38], ["Ru", 5.478, 1.877, 3.55], ["Al", 0.61, 9.222, 3.726], ["Ru", 4.262, 5.898, 3.895], ["Al", 0.605, 2.567, 4.071], ["Ru", 3.045, 9.925, 4.232], ["Al", -0.613, 6.601, 4.4], ["Ru", 3.046, 3.264, 4.577], ["Al", 5.494, 10.622, 4.728], ["Ru", 1.819, 7.279, 4.933], ["Al", 5.471, 3.947, 5.102], ["Ru", 1.831, 0.619, 5.249], ["Al", 4.261, 7.98, 5.418], ["Ru", 0.61, 4.662, 5.586], ["Al", 4.269, 1.333, 5.762], ["Ru", -0.597, 8.671, 5.951], ["Al", 3.041, 5.332, 6.117], ["Ru", 6.699, 2.009, 6.288], ["Al", 1.833, 9.377, 6.438], ["Ru", 5.481, 6.044, 6.604], ["Al", 1.83, 2.706, 6.755], ["Ru", 4.299, 10.075, 6.915], ["Al", 0.575, 6.7, 7.19], ["Ru", 4.249, 3.394, 7.331], ["Al", 0.608, 0.082, 7.48], ["Ru", 3.017, 7.429, 7.618], ["Al", 6.671, 4.114, 7.763], ["Ru", 3.045, 0.775, 7.96], ["Al", 5.49, 8.084, 8.138], ["Ru", 1.801, 4.736, 8.345], ["Al", 5.459, 1.452, 8.513], ["Ru", 0.618, 8.824, 8.686], ["Al", 4.221, 5.529, 8.755], ["Ru", 0.597, 2.226, 8.973], ["Al", 3.148, 9.549, 9.023], ["Ru", -0.689, 6.054, 9.502], ["Al", 3.046, 2.773, 9.567], ["Ru", 5.503, 10.151, 9.722], ["Al", 1.763, 6.777, 9.784], ["Ru", 5.438, 3.636, 10.039], ["Al", 1.811, 0.389, 10.102], ["Ru", 4.227, 7.587, 10.333], ["Al", 0.638, 4.155, 10.721], ["Ru", 4.244, 0.802, 10.795], ["Al", -0.657, 8.146, 10.84], ["Al", 6.66, 1.614, 10.95], ["Ru", 3.083, 4.879, 10.962], ["Ru", 1.771, 9.059, 11.067], ["Al", 5.375, 5.714, 12.212], ["Al", 4.261, 9.604, 12.212], ["Al", 4.273, 2.922, 12.212], ["Al", 2.875, 7.033, 12.212], ["Ru", 1.728, 2.218, 12.212], ["Ru", 0.558, 6.269, 12.212], ["Ru", -0.599, 10.323, 12.212], ["Ru", 1.771, 9.059, 13.357], ["Ru", 3.083, 4.879, 13.462], ["Al", 6.66, 1.614, 13.474], ["Al", -0.657, 8.146, 13.584], ["Ru", 4.244, 0.802, 13.629], ["Al", 0.638, 4.155, 13.703], ["Ru", 4.227, 7.587, 14.091], ["Al", 1.811, 0.389, 14.322], ["Ru", 5.438, 3.636, 14.385], ["Al", 1.763, 6.777, 14.641], ["Ru", 5.503, 10.151, 14.702], ["Al", 3.046, 2.773, 14.857], ["Ru", -0.689, 6.054, 14.922], ["Al", 3.148, 9.549, 15.401], ["Ru", 0.597, 2.226, 15.451], ["Al", 4.221, 5.529, 15.669], ["Ru", 0.618, 8.824, 15.739], ["Al", 5.459, 1.452, 15.911], ["Ru", 1.801, 4.736, 16.079], ["Al", 5.49, 8.084, 16.286], ["Ru", 3.045, 0.775, 16.465], ["Al", 6.671, 4.114, 16.661], ["Ru", 3.017, 7.429, 16.806], ["Al", 0.608, 0.082, 16.944], ["Ru", 4.249, 3.394, 17.094], ["Al", 0.575, 6.7, 17.234], ["Ru", 4.299, 10.075, 17.51], ["Al", 1.83, 2.706, 17.669], ["Ru", 5.481, 6.044, 17.82], ["Al", 1.833, 9.377, 17.987], ["Ru", 6.699, 2.009, 18.137], ["Al", 3.041, 5.332, 18.307], ["Ru", -0.597, 8.671, 18.473], ["Al", 4.269, 1.333, 18.662], ["Ru", 0.61, 4.662, 18.838], ["Al", 4.261, 7.98, 19.006], ["Ru", 1.831, 0.619, 19.175], ["Al", 5.471, 3.947, 19.322], ["Ru", 1.819, 7.279, 19.491], ["Al", 5.494, 10.622, 19.696], ["Ru", 3.046, 3.264, 19.847], ["Al", -0.613, 6.601, 20.024], ["Ru", 3.045, 9.925, 20.192], ["Al", 0.605, 2.567, 20.353], ["Ru", 4.262, 5.898, 20.529], ["Al", 0.61, 9.222, 20.699], ["Ru", 5.478, 1.877, 20.875], ["Al", 1.833, 5.206, 21.045], ["Ru", 5.476, 8.537, 21.217], ["Al", 3.045, 1.183, 21.381]], "upper_crystal": {"fills_the_heights_above_A": 21.463, "vectors_A": [[-7.3069, 0.0, 0.0], [1.2178, -10.6863, 0.0], [1.2178, -4.0247, 0.3399]], "atoms_A": [["Ru", 3.045, 7.425, 16.788], ["Al", 3.045, 5.343, 18.318]]}}, "run_times": ["r²SCAN relaxation between two leads, in our DFT code (189 atoms): 163 s on 32 vCPUs (AMD EPYC).", "r²SCAN transmission in our DFT code, in which at least one calculation stopped for want of memory (283 atoms): 1,079 s on 32 vCPUs (AMD EPYC 9755).", "r²SCAN transmission in our DFT code (283 atoms): 317 s on one H100.", "PBEsol transmission in our DFT code (283 atoms): 3,704 s on 32 vCPUs (AMD EPYC).", "LAK transmission in our DFT code, in which at least one calculation stopped for want of memory: 509 s on 32 vCPUs (AMD EPYC).", "LAK transmission in our DFT code (283 atoms): 405 s on one H100."]}